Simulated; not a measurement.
{"formula": "BaMn2P2", "space_group": "I4/mmm", "property": "Raman spectrum", "method": {"name": "harmonic modes at Γ, from force constants by displacements in r²SCAN", "program": "The DFT code, with our own scripts for the modes and their symmetries", "known_error": "In our tests on 11 magnets with a gap, ten of them with a U, half of 62 measured Raman lines were met within 1.2%, and nine in ten within 3.8%."}, "notes": ["Only a few kinds of bond are examined in naming a mode's motion, so it may also stretch others.", "Scattering by magnons is left out.", "The remaining notes are on the crystal's structure and ground state.", "r²SCAN can choose the wrong magnetic order, or give one to a crystal that really has none."], "caution": "The crystal's structure or ground state is in some doubt; see the notes after the results.", "structure": {"cell": {"a": 4.036, "c": 13.07}, "sites": [["Ba", "2a", 0, 0, 0], ["Mn", "4d", 0, 0.5, 0.25], ["P", "4e", 0, 0, 0.3544]], "relaxed_in": "r²SCAN", "starting_structure": "a calculated one from the Materials Project"}, "values": {"lines_allowed_by_symmetry": 4, "strongest_line_cm-1": null, "strongest_line_percent_of_area": null, "strongest_line_efficiency_1e-9_per_cm_per_sr": null, "total_efficiency_1e-9_per_cm_per_sr": null, "lines": [{"frequency_cm-1": 164, "symmetry": "Eg", "kinetic_energy_and_motion": "Mn 61%, P 39%"}, {"frequency_cm-1": 170, "symmetry": "B1g", "kinetic_energy_and_motion": "Mn 100%"}, {"frequency_cm-1": 283, "symmetry": "A1g", "kinetic_energy_and_motion": "P 100%; stretches Mn–P"}, {"frequency_cm-1": 288, "symmetry": "Eg", "kinetic_energy_and_motion": "P 61%, Mn 39%; stretches Mn–P"}], "optical_modes_by_where_symmetry_allows_them": {"Raman": "A1g + B1g + 2Eg", "infrared": "2A2u + 2Eu"}}, "ground_state": {"method": "r²SCAN", "program": "dft", "energy_above_hull_meV_per_atom": 0, "magnetic_order": "antiferromagnetic"}, "notes_on_the_results": {"notes": ["The lines' areas aren't calculated. The DFT code gives a magnet's only in a GGA, and in PBEsol without a U this one has no gap, or almost none.", "A separate calculation of its harmonic spectrum, by frozen waves, found no imaginary mode at its own wavevectors.", "The remaining notes are on the crystal's structure and ground state.", "Without a U, the gap in r²SCAN of a compound with moments on an open d shell can be several times too narrow."]}, "run_times": {"this_property": ["r²SCAN finite-difference Γ-point phonons with their ground state (5 atoms, 400 k-points, spin-polarised): 65 s on 16 vCPUs (AMD EPYC).", "PBEsol single point (5 atoms, 100 k-points, spin-polarised): 6 s on 4 vCPUs (AMD EPYC).", "Together these used 18 vCPU-minutes."]}}